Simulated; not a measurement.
{"formula": "Mg2Rh3Te", "space_group": "P-3m1", "property": "magnetic ordering temperature, exchange couplings and magnons", "method": {"name": "r²SCAN linear response, with a classical Monte Carlo", "program": "The DFT code and UppASD 6.0.2"}, "notes": ["The spins are turned slightly, with all the electrons free to relax, and the energy is mapped on E = −Σ J e·e over pairs of unit vectors, so a positive J favours parallel spins.", "The Curie–Weiss temperature is much rougher than an ordering temperature, and can have the wrong sign where couplings compete.", "A coupling's neighbours are the number of such pairs that an atom of its first site has, on average.", "An element's sites are numbered as they come in the structure.", "The values leave out spin–orbit coupling.", "The remaining notes are on the crystal's structure and ground state.", "The magnetic orders were compared without spin–orbit coupling, which is strong on Rh, and can change which is lowest."], "caution": "Some of these results are doubtful; see the notes after them.", "structure": {"cell": {"a": 4.464, "c": 5.409}, "sites": [["Mg", "2d", "1/3", "2/3", 0.1478], ["Rh", "1a", 0, 0, 0], ["Rh", "2d", "1/3", "2/3", 0.6549], ["Te", "1b", 0, 0, 0.5]], "relaxed_in": "r²SCAN", "starting_structure": "a calculated one from the Open Quantum Materials Database"}, "values": {"curie_temperature_K": 153, "mean_field_temperature_K": 201, "curie_weiss_temperature_K": 201, "model_keeps_the_order": true, "magnon_bandwidth_meV": 598, "spin_wave_stiffness_meV_Å2": 878, "exchange_stiffness_pJ_per_m": 3.4, "mean_spins_with_what_they_induce_μB": {"Rh1": 0.27, "Rh2": 0.32}, "chief_couplings": [{"pair": "Rh2–Rh2", "distance_Å": 3.07, "neighbours": 3, "J_meV": 10.2}, {"pair": "Rh2–Rh2", "distance_Å": 4.46, "neighbours": 6, "J_meV": -0.27}, {"pair": "Rh2–Rh2", "distance_Å": 6.36, "neighbours": 3, "J_meV": 2.4}, {"pair": "Rh2–Rh2", "distance_Å": 7.02, "neighbours": 12, "J_meV": -0.46}, {"pair": "Rh2–Rh2", "distance_Å": 7.02, "neighbours": 6, "J_meV": -0.26}, {"pair": "Rh2–Rh2", "distance_Å": 9.44, "neighbours": 6, "J_meV": 0.5}, {"pair": "Rh2–Rh2", "distance_Å": 9.44, "neighbours": 12, "J_meV": 0.1}, {"pair": "Rh1–Rh2", "distance_Å": 3.18, "neighbours": 6, "J_meV": 6.8}, {"pair": "Rh1–Rh2", "distance_Å": 6.25, "neighbours": 6, "J_meV": 1.4}]}, "ground_state": {"method": "r²SCAN", "program": "dft", "energy_above_hull_meV_per_atom": 81, "magnetic_order": "ferromagnetic"}, "notes_on_the_results": {"notes": ["In this calculation it is a metal.", "All of one atom's couplings add up to: Rh1 +43.4, Rh2 +55.7 meV. The model fades them out between 12 and 24 Å, and each sum is of the faded ones, though the chief couplings are given whole.", "In the model this order is stable against every small turn, so no spiral, canting or other order lies lower.", "Moments this small change their size as they turn, which the model leaves out, so the temperatures may be wrong by a factor of two or more.", "The magnons are from linear spin-wave theory without anisotropy. The higher magnons would be broadened by the electrons' spin flips. The model holds these small moments at a fixed size, so its magnons may be far off.", "The response is on a k-mesh of 972 points, with a smearing of 0.1 eV.", "A metal's distant couplings converge slowly. In our test on 142 metals of up to 16 atoms, by the force theorem, a k-mesh 1.5 times as fine, with the couplings faded out by 36 Å, changed the mean-field temperature by a median 1%. It changed those stiffnesses and magnon speeds that we would give as values by a median 3%, and one in ten by over 14%, and it reversed the order's stability against small turns in 9 of the metals.", "The remaining notes are on the crystal's structure and ground state.", "DFT often gives a metal weak moments that the real one lacks, so this one's may not be real."]}, "run_times": {"this_property": ["r²SCAN single point (6 atoms, 144 k-points, spin-polarised, light settings): 8 s on 4 vCPUs (AMD EPYC).", "r²SCAN single point with exchange couplings (6 atoms, 972 k-points, spin-polarised): 5.9 min on 8 vCPUs (Intel Xeon).", "UppASD, classical Heisenberg Monte Carlo temperature scan with the model's ground state and spin waves (3 spins and 2,784 couplings per cell, supercells of some thousands of spins): 5.6 min on 4 vCPUs (Intel Xeon).", "Together these used 70 vCPU-minutes."]}}